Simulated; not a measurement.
{"formula": "NaAlSe2", "space_group": "I4/mcm", "property": "Bader charges", "method": {"name": "r²SCAN, with Bader's analysis of the density", "program": "our DFT code", "known_error": "In our tests on over 100 crystals, our DFT code's and VASP's mean charges of an element differed by 0.01 e in the median, and by about 0.3 e at most, in perchlorates, where our DFT code's match a calculation with all the electrons."}, "notes": ["A Bader charge is not an oxidation state: in a salt it's usually smaller, and in an alloy it also counts how the atoms share the space.", "Our own script averages the atoms' charges, and gives any maximum of the density on a bond between two like atoms of a non-metal or metalloid to those atoms.", "The remaining notes are on the crystal's structure and ground state.", "A real form can lie above another if it is made at high pressure or temperature. DFT can also misrank two forms, as r²SCAN puts rutile above anatase, and hcp Co above bcc.", "The gap in r²SCAN is typically 20 to 30% too narrow, by our tests."], "caution": "The crystal's structure or ground state is in some doubt; see the notes after the results.", "values": {"mean_charges_e": {"Na": 0.87, "Al": 2.23, "Se": -1.55}, "mean_basin_volumes_Å3": {"Na": 10.3, "Al": 6.1, "Se": 38.0}}, "structure": {"cell": {"a": 7.64, "c": 6.339}, "sites": [["Na", "4a", 0, 0, 0.25], ["Al", "4b", 0, 0.5, 0.25], ["Se", "8h", 0.1681, 0.6681, 0]], "relaxed_in": "r²SCAN", "starting_structure": "a calculated one from the Materials Project"}, "ground_state": {"method": "r²SCAN", "program": "our DFT code", "energy_above_hull_meV_per_atom": 24, "magnetic_order": "none"}, "notes_on_the_results": {"notes": ["The remaining notes are on the crystal's structure and ground state.", "The crystal lies 24 meV per atom above another structure of this formula, one from our own calculations in space group I-42d."]}, "run_times": {"this_property": ["Our DFT code, r²SCAN single point with Bader charges (8 atoms, 6×6×6 k-mesh): 17 s on 4 vCPUs (AMD EPYC)."]}}